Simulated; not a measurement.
{"material": "amorphous Zr₇₆Ta₁₃Nb₁₁ oxide", "family": "optical oxide films and glasses", "design": {"base": "Zr", "second": "Ta", "second_percent": 13, "third": "Nb", "third_percent": 11, "fourth": null, "fourth_percent": 0}, "nominal_atomic_percent": {"Nb": 3.53, "O": 67.95, "Ta": 4.17, "Zr": 24.36}, "method": "One cell of this glass, which learned potentials quenched from the melt and DFT then relaxed. One cell's values scatter about the glass's. Springs kept the hot anions from pairing. So fast a quench leaves more disorder than a real glass has, and the composition may really crystallise or unmix. VASP then calculated the cells in r²SCAN+rVV10 at one k-point, without spin. A cell counts as relaxed if no force is over 0.15 eV/Å. A learned potential proposes how the ions follow a strain or a field, and directions in which it slides are pinned. That can leave one cell's modulus a fifth too high. The moduli are Voigt's averages, an upper bound. Neighbours are counted within 1.32 times the cation's usual distance to its three nearest anions, and their means are over the cations. The mean bond length averages each kind of bond's median. The formation energy is from the elements' crystals and molecules, whose runs had their own cutoff and k-meshes, with no correction. The electrons' responses are plain r²SCAN's. The spectrum is of independent electrons on a finer mesh, with the empty bands raised by HSE06's shift. Tauc's line is fitted where α is 30,000 to 200,000 per cm, and no gap is given where it ends well below the cells' lowest transitions. The index is at 633 nm, from ε∞ in a finite field, with that spectrum's dispersion.", "check_against_measurements": {"summary": "Against measurements on dense films and bulk glasses of oxides and oxynitrides, this method's mean error, and its root-mean-square error in a change, were: density 1% low and 5% (45 cases); Young's modulus 18% low and 21% (29 cases); index 1% high and 3% (34 cases); dielectric constant κ 3% low and 37% (76 cases); Tauc gap 13% low and 23% (31 cases, and 1 with no value). Over amorphous materials of all sorts, they were 1% high and 2% for 50 bond lengths, and 1% high and 13% for 53 coordination numbers. No formation energy or thermal conductivity was compared.", "properties": {"density": {"bar": "met", "least_change_taken_as_resolved": "12%"}, "Young's modulus": {"bar": "missed, with an error in a change of 21% (23% among films), against a bar of 11% and 64% for predicting no change", "least_change_taken_as_resolved": "26%"}, "refractive index": {"bar": "missed, with an error in a change of 4.1% among films, against a bar of 3.5% and 19% for predicting no change", "least_change_taken_as_resolved": "7%"}, "dielectric constant κ": {"bar": "missed, with an error in a change of 37% (45% among films), against a bar of 15% and 90% for predicting no change", "least_change_taken_as_resolved": "57%"}, "Tauc gap": {"bar": "missed, with an error in a change of 23%, against a bar of 9% and 39% for predicting no change", "least_change_taken_as_resolved": "26%"}, "mean bond length": {"bar": "missed, with an error in a change of 2.7% among films, against a bar of 2% and 22% for predicting no change", "least_change_taken_as_resolved": "4%"}, "mean coordination number": {"bar": "missed, with an error in a change of 13% (15% among films), against a bar of 10% and 69% for predicting no change", "least_change_taken_as_resolved": "17%"}}}, "known_limit": "In the comparison with measurements, five of nine films with much La or Zr had a calculated κ of 1.6 to 1.8 times the measured one, though two of LaLuO₃ had a third too little. So a rise in κ that comes from adding either may not be real.", "atoms_in_the_cell": {"Nb": 3, "O": 70, "Ta": 5, "Zr": 25}, "density_g_per_cm3": 5.777, "youngs_modulus_gpa": 109.556, "mean_coordination": 6.212, "mean_bond_length_angstrom": 2.097, "formation_energy_ev_per_atom": -3.457, "static_dielectric_constant": 22.136, "refractive_index": 2.172, "tauc_gap_ev": 4.815, "bulk_modulus_gpa": 69.935, "shear_modulus_gpa": 44.215, "electronic_dielectric_constant": 4.541, "hse06_gap_between_levels_at_gamma_ev": 4.675, "failures": [], "structure_from_the_learned_potential": {"cubic_cell_side_angstrom": 11.036, "positions_angstrom": {"Nb": [[6.579, 1.969, 10.635], [1.465, 10.431, 4.918], [1.898, 1.438, 7.516]], "O": [[2.673, 0.78, 0.534], [6.693, 8.015, 7.575], [0.364, 5.328, 10.507], [6.132, 4.326, 3.446], [8.154, 9.183, 2.921], [4.118, 6.233, 3.268], [3.711, 7.009, 6.218], [8.53, 1.421, 10.574], [8.937, 1.254, 5.322], [8.651, 6.0, 0.865], [3.35, 2.617, 7.439], [10.868, 3.443, 6.262], [2.926, 6.254, 0.371], [10.739, 0.384, 0.974], [2.083, 4.563, 4.868], [1.409, 7.908, 8.978], [0.106, 2.55, 3.499], [5.268, 9.432, 5.393], [9.191, 8.602, 9.458], [10.1, 8.033, 0.811], [7.227, 2.912, 7.866], [5.588, 4.769, 8.664], [9.189, 0.793, 7.938], [4.479, 9.452, 1.01], [2.856, 8.209, 2.472], [8.321, 9.863, 0.403], [8.392, 3.172, 2.303], [5.181, 4.608, 6.042], [5.353, 2.008, 9.34], [5.44, 5.64, 0.651], [1.98, 8.868, 5.791], [0.548, 0.378, 6.489], [2.25, 0.313, 8.854], [10.449, 6.145, 7.72], [9.033, 0.688, 2.776], [7.785, 3.358, 5.345], [6.105, 0.469, 0.576], [1.589, 9.526, 0.478], [2.374, 5.052, 8.529], [5.659, 0.819, 6.506], [9.773, 5.203, 4.428], [10.548, 10.203, 4.553], [7.418, 3.875, 10.634], [5.59, 8.456, 3.038], [7.71, 9.911, 6.013], [0.557, 2.803, 0.546], [5.996, 6.858, 5.132], [4.722, 2.465, 4.825], [10.657, 8.055, 3.25], [3.295, 9.97, 3.963], [7.781, 6.213, 3.067], [10.793, 10.607, 9.611], [5.751, 2.914, 1.124], [3.056, 3.661, 2.494], [8.001, 6.428, 9.447], [8.509, 7.287, 5.428], [4.231, 7.018, 8.764], [6.409, 0.325, 3.493], [7.58, 5.528, 7.075], [0.801, 2.441, 8.75], [3.903, 0.749, 2.622], [0.4, 5.107, 2.519], [7.114, 10.545, 8.994], [4.113, 9.634, 7.919], [6.588, 8.019, 0.591], [10.14, 8.868, 7.141], [2.728, 0.733, 5.627], [3.067, 3.598, 10.863], [9.403, 3.862, 8.609], [1.193, 10.566, 2.936]], "Ta": [[7.661, 4.58, 8.875], [0.311, 4.1, 4.524], [8.321, 7.653, 10.975], [8.797, 10.789, 9.728], [2.867, 10.128, 1.874]], "Zr": [[4.092, 4.386, 4.216], [8.908, 7.372, 7.475], [6.54, 9.878, 1.679], [0.293, 8.739, 10.274], [7.712, 1.848, 3.836], [3.965, 8.005, 4.412], [1.585, 4.71, 0.901], [7.484, 5.349, 4.887], [3.834, 2.318, 1.31], [9.847, 6.452, 2.666], [0.403, 4.719, 8.631], [5.982, 9.968, 7.377], [10.133, 9.883, 2.495], [5.482, 6.4, 7.2], [6.966, 4.758, 1.622], [7.152, 8.536, 4.611], [5.28, 2.765, 7.003], [10.113, 2.139, 1.805], [4.461, 7.294, 1.449], [4.634, 0.423, 4.629], [3.863, 5.236, 9.807], [1.024, 1.053, 10.504], [2.857, 8.176, 7.683], [9.028, 2.574, 6.879], [9.62, 10.535, 6.323]]}}, "structure_relaxed_by_dft": {"cubic_cell_side_angstrom": 10.963, "positions_angstrom": {"Nb": [[6.551, 1.931, 10.365], [1.459, 10.365, 4.862], [1.864, 1.591, 7.354]], "O": [[2.683, 0.714, 0.474], [6.664, 7.993, 7.622], [0.353, 5.316, 10.484], [6.11, 4.175, 3.418], [8.11, 9.043, 2.863], [4.145, 6.148, 3.264], [3.658, 6.948, 6.223], [8.625, 1.45, 10.618], [8.888, 1.295, 5.258], [8.608, 5.984, 0.923], [3.371, 2.689, 7.226], [10.846, 3.29, 6.208], [2.905, 6.155, 0.409], [10.684, 0.29, 0.913], [2.051, 4.419, 4.794], [1.366, 7.758, 8.926], [0.044, 2.476, 3.379], [5.213, 9.387, 5.431], [9.085, 8.643, 9.391], [10.032, 8.05, 0.825], [7.2, 2.758, 8.093], [5.587, 4.733, 8.591], [9.167, 0.797, 7.893], [4.476, 9.372, 0.971], [2.856, 8.12, 2.463], [8.208, 9.815, 0.391], [8.309, 3.149, 2.323], [5.187, 4.637, 5.951], [5.102, 2.099, 9.328], [5.402, 5.565, 0.587], [1.97, 8.834, 5.788], [0.557, 0.397, 6.407], [2.274, 0.453, 8.672], [10.371, 6.124, 7.617], [8.896, 0.646, 2.722], [7.483, 3.241, 5.521], [6.045, 0.52, 0.522], [1.648, 9.392, 0.435], [2.391, 5.035, 8.446], [5.627, 0.819, 6.505], [9.574, 5.008, 4.431], [10.471, 10.147, 4.5], [7.434, 3.826, 10.582], [5.539, 8.426, 3.047], [7.673, 9.836, 6.044], [0.527, 2.768, 0.536], [5.938, 6.877, 5.142], [4.803, 2.423, 4.762], [10.635, 7.98, 3.265], [3.273, 9.888, 3.934], [7.611, 6.161, 3.078], [10.785, 10.567, 9.484], [5.789, 2.872, 1.039], [3.099, 3.578, 2.409], [8.003, 6.417, 9.431], [8.463, 7.237, 5.348], [4.212, 6.97, 8.772], [6.389, 0.243, 3.49], [7.531, 5.49, 7.048], [0.802, 2.529, 8.691], [3.912, 0.722, 2.573], [0.371, 5.092, 2.574], [7.023, 10.834, 9.013], [4.094, 9.578, 7.949], [6.525, 7.945, 0.621], [10.149, 8.838, 7.091], [2.684, 0.812, 5.484], [2.995, 3.523, 10.757], [9.369, 3.882, 8.516], [1.192, 10.484, 2.883]], "Ta": [[7.646, 4.6, 8.859], [0.262, 3.975, 4.434], [8.265, 7.646, 10.95], [8.796, 10.769, 9.691], [2.864, 10.049, 1.846]], "Zr": [[4.027, 4.281, 4.152], [8.871, 7.377, 7.382], [6.468, 9.869, 1.666], [0.3, 8.686, 10.202], [7.577, 1.875, 3.828], [3.944, 7.928, 4.405], [1.561, 4.633, 0.948], [7.307, 5.269, 4.884], [3.9, 2.235, 1.183], [9.71, 6.408, 2.774], [0.43, 4.753, 8.597], [5.949, 9.941, 7.422], [10.067, 9.805, 2.464], [5.436, 6.39, 7.191], [6.926, 4.693, 1.595], [7.09, 8.517, 4.575], [5.351, 2.794, 6.94], [9.917, 2.041, 1.643], [4.454, 7.227, 1.442], [4.603, 0.399, 4.621], [3.858, 5.159, 9.775], [1.065, 1.09, 10.352], [2.824, 8.124, 7.673], [8.957, 2.555, 6.87], [9.577, 10.489, 6.259]]}}, "run_times": ["melt and quench on the learned potential PET-MAD-S 1.6 (with VASP's single points, to correct its pressure), 6 runs (100 to 103 atoms): 6,651 to 7,419 s each on 4 vCPUs (AMD EPYC).", "r²SCAN+rVV10 relaxation in VASP, 6 runs (100 to 103 atoms): 560 to 1,359 s each on 16 vCPUs (AMD EPYC, Intel Xeon).", "r²SCAN response to a field in VASP, 4 runs (100 to 103 atoms): 1,219 to 3,353 s each on 16 vCPUs (AMD EPYC, Intel Xeon).", "r²SCAN+rVV10 force constants in VASP, 4 runs (100 to 103 atoms): 613 to 800 s each on 16 vCPUs (AMD EPYC).", "r²SCAN+rVV10 elastic constants in VASP, 6 runs (100 to 103 atoms): 814 to 1,686 s each on 16 vCPUs (AMD EPYC, Intel Xeon).", "HSE06 levels in VASP, 4 runs (100 to 103 atoms): 349 to 423 s each on 16 vCPUs (AMD EPYC, Intel Xeon).", "r²SCAN optical spectrum in VASP, 4 runs (100 to 103 atoms): 859 to 1,575 s each on 16 vCPUs (AMD EPYC, Intel Xeon)."]}